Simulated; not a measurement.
{"formula": "Y2Si2O7", "space_group": "P-1", "property": "Bader charges", "method": {"name": "r²SCAN, with Bader's analysis of the density", "program": "our DFT code", "known_error": "In our tests on over 100 crystals, our DFT code's and VASP's mean charges of an element differed by 0.01 e in the median, and by about 0.3 e at most, in perchlorates, where our DFT code's match a calculation with all the electrons."}, "notes": ["Sites are numbered by element in the order of the structure's list, and are given only where an element's atoms differ by 0.05 e or more.", "A Bader charge is not an oxidation state: in a salt it's usually smaller, and in an alloy it also counts how the atoms share the space.", "Our own script averages the atoms' charges, and gives any maximum of the density on a bond between two like atoms of a non-metal or metalloid to those atoms.", "The remaining notes are on the crystal's structure and ground state.", "A real form can lie above another if it is made at high pressure or temperature. DFT can also misrank two forms, as r²SCAN puts rutile above anatase, and hcp Co above bcc.", "The gap in r²SCAN is typically 20 to 30% too narrow, by our tests."], "caution": "The crystal's structure or ground state is in some doubt; see the notes after the results.", "structure": {"cell": {"a": 6.608, "b": 6.637, "c": 12.031, "alpha": 94.32, "beta": 91.03, "gamma": 91.83}, "sites": [["Y", "2i", 0.0496, 0.328, 0.1155], ["Y", "2i", 0.1168, 0.0909, 0.3584], ["Y", "2i", 0.3278, 0.8264, 0.1086], ["Y", "2i", 0.3693, 0.219, 0.6332], ["Si", "2i", 0.1442, 0.6262, 0.3808], ["Si", "2i", 0.1549, 0.1486, 0.8844], ["Si", "2i", 0.3775, 0.7251, 0.5947], ["Si", "2i", 0.4882, 0.6659, 0.8247], ["O", "2i", -0.0001, 0.6671, 0.0816], ["O", "2i", 0.0026, 0.9858, 0.8145], ["O", "2i", 0.0372, 0.2283, 0.5753], ["O", "2i", 0.0738, 0.4176, 0.3122], ["O", "2i", 0.2274, 0.9041, 0.6233], ["O", "2i", 0.2318, 0.0841, 0.0041], ["O", "2i", 0.288, 0.7811, 0.3136], ["O", "2i", 0.2863, 0.5741, 0.4897], ["O", "2i", 0.3003, 0.7058, 0.9057], ["O", "2i", 0.3478, 0.212, 0.8141], ["O", "2i", 0.3548, 0.488, 0.1261], ["O", "2i", 0.3823, 0.1373, 0.2114], ["O", "2i", 0.402, 0.569, 0.6947], ["O", "2i", 0.4142, 0.1732, 0.447]], "relaxed_in": "r²SCAN", "starting_structure": "a measured one from the Crystallography Open Database"}, "values": {"mean_charges_e": {"Y": 2.32, "Si": 3.31, "O": -1.61}, "charges_of_unlike_sites_e": {"O1": -1.59, "O2": -1.59, "O3": -1.6, "O4": -1.6, "O5": -1.59, "O6": -1.6, "O7": -1.6, "O8": -1.7, "O9": -1.61, "O10": -1.59, "O11": -1.58, "O12": -1.6, "O13": -1.68, "O14": -1.6}, "mean_basin_volumes_Å3": {"Y": 12.3, "Si": 2.8, "O": 14.5}}, "ground_state": {"method": "r²SCAN", "program": "our DFT code", "energy_above_hull_meV_per_atom": 7, "magnetic_order": "none"}, "notes_on_the_results": {"notes": ["The remaining notes are on the crystal's structure and ground state.", "The crystal lies 7 meV per atom above another structure of this formula, a measured one (COD 2013549) in space group C2/m."]}, "run_times": {"this_property": ["Our DFT code, r²SCAN single point with Bader charges (44 atoms, 90 k-points): 33 s on 16 vCPUs (AMD EPYC)."]}}